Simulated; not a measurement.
{"formula": "CaN2", "space_group": "C2/c", "property": "Bader charges", "method": {"name": "r²SCAN, with Bader's analysis of the density", "program": "our DFT code", "known_error": "In our tests on over 100 crystals, our DFT code's and VASP's mean charges of an element differed by 0.01 e in the median, and by about 0.3 e at most, in perchlorates, where our DFT code's match a calculation with all the electrons."}, "notes": ["A Bader charge is not an oxidation state: in a salt it's usually smaller, and in an alloy it also counts how the atoms share the space.", "Our own script averages the atoms' charges, and gives any maximum of the density on a bond between two like atoms of a non-metal or metalloid to those atoms.", "Electrons between the atoms, as in an electride, count as an atom's unless the density has a maximum there."], "caution": "The crystal's structure or ground state is in some doubt; see the notes after the results.", "values": {"mean_charges_e": {"Ca": 1.5, "N": -0.75}, "mean_basin_volumes_Å3": {"Ca": 11.9, "N": 13.4}}, "structure": {"cell": {"a": 6.222, "b": 3.945, "c": 6.546, "beta": 105.05}, "sites": [["Ca", "4e", 0, 0.192, 0.25], ["N", "8f", 0.2027, 0.3707, 0.9448]], "relaxed_in": "r²SCAN", "starting_structure": "a calculated one from the Open Quantum Materials Database"}, "ground_state": {"method": "r²SCAN", "program": "our DFT code", "energy_above_hull_meV_per_atom": 0, "magnetic_order": "antiferromagnetic"}, "notes_on_the_results": {"notes": ["The remaining notes are on the crystal's structure and ground state.", "Only some starts reach its moments, and DFT often gives such a metal moments that the real one lacks, so this one's may not be real.", "In its magnetic order, a distortion shifts atoms by up to 0.02 Å, which is averaged out in the structure that is given."]}, "run_times": {"this_property": ["Our DFT code, r²SCAN single point with Bader charges (12 atoms, 616 k-points, spin-polarised): 50 s on 16 vCPUs (AMD EPYC)."]}}